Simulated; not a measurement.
{"formula": "Bi2O3", "space_group": "P2_1/c", "property": "relaxed structure and ground state", "method": {"name": "BLYP", "program": "dft", "in_general": "The crystal is relaxed with density functional theory in a plane-wave PAW code, using BLYP, a GGA functional, with spin. DFT starts from a learned potential's guess (PET-MAD or PET-OMat) where that lies near the starting structure, and from the starting structure too where the guess goes far. A few collinear magnetic orders are tried wherever a moment survives, and the relaxation keeps the starting symmetry unless such an order lowers it. All this is at 0 K, for perfectly ordered crystals, without zero-point energy, spin–orbit coupling, a Hubbard U or long-range dispersion forces.", "caveats": ["Spin–orbit coupling, which is left out, may narrow this gap. In our tests on 266 insulators with bismuth, pooled over methods from PBE and r²SCAN to hybrids and G₀W₀, it took 0.45 eV off the gap in the median, and up to 1.7."]}, "values": {"volume_Å3_per_atom": 18.66, "density_g_per_cm3": 8.29, "formation_energy_eV_per_atom": -1.2, "band_gap_eV": 2.44, "least_direct_gap_eV": 2.6, "magnetic_order": "none"}, "structure": {"cell": {"a": 6.032, "b": 8.724, "c": 7.713, "beta": 113.11}, "sites": [["Bi", "4e", 0.027, 0.1741, 0.3614], ["Bi", "4e", 0.4578, 0.5319, 0.7219], ["O", "4e", 0.2325, 0.5274, 0.99], ["O", "4e", 0.2693, 0.5534, 0.3733], ["O", "4e", 0.2727, 0.191, 0.2056]], "relaxed_in": "BLYP", "starting_structure": "a measured one from the Crystallography Open Database", "before_relaxation": {"space_group": "P2_1/c", "cell": {"a": 5.844, "b": 8.157, "c": 7.503, "beta": 112.97}, "sites": [["Bi", "4e", 0.0227, 0.1837, 0.3615], ["Bi", "4e", 0.4599, 0.5426, 0.7238], ["O", "4e", 0.232, 0.5283, 0.9894], ["O", "4e", 0.2649, 0.5477, 0.3728], ["O", "4e", 0.2771, 0.1957, 0.2074]]}}, "measured": ["Measured at an unlisted temperature: a = 5.844 Å, b = 8.157 Å, c = 7.503 Å and β = 112.97° (Ivanov et al., Powder Diffraction 16, 227, 2001; COD 1526458). The relaxed volume is 13.4% larger. In the measured cell, the relaxed fractional coordinates put every atom within 0.09 Å of its measured place."], "notes_on_the_results": {"notes": ["Relaxed Bi₂O₃: space group P2_1/c, 20 atoms in the primitive cell, 18.66 Å³ per atom, 8.29 g/cm³", "Neighbours: Bi1 has 5 O (3 at 2.16 to 2.25 and 2 at 2.61 to 2.75 Å). Bi2 has 6 O (4 at 2.18 to 2.48 and 2 at 2.84 to 2.89 Å). O1 has 4 Bi at 2.16 to 2.89 Å. O2 has 3 Bi (1 at 2.18, 1 at 2.24 and 1 at 2.48 Å). O3 has 4 Bi (2 at 2.22 to 2.25 and 2 at 2.75 to 2.84 Å, the nearest two 110° apart). The shortest Bi–Bi distance is 3.64 Å.", "The strongest bonds, judged by their lengths, form layers, and the shortest contact between those is Bi–O at 2.75 Å.", "Formation energy: −1.200 eV per atom, from rhombohedral Bi (space group R-3m) and O₂ molecules.", "Magnetism: no moments survive from a start with parallel spins.", "Band gap (BLYP): 2.44 eV, indirect, from a point near k = (0.15, 0, −0.54) to Γ. The least direct gap is 2.60 eV, at a point near k = (0.33, 0, 0.18). Spin–orbit coupling, which is left out, may narrow this gap. In our tests on 266 insulators with bismuth, pooled over methods from PBE and r²SCAN to hybrids and G₀W₀, it took 0.45 eV off the gap in the median, and up to 1.7. Here k is in the reciprocal axes of the conventional cell."]}, "run_times": {"this_calculation": ["BLYP single point (20 atoms, 36 k-points, spin-polarised): 14 s on 4 vCPUs (AMD EPYC).", "BLYP relaxation, 2 runs (20 atoms): 13 s (120 k-points, 2 steps) and 25 s (36 k-points, 11 steps) on 16 vCPUs (AMD EPYC).", "BLYP relaxation (20 atoms, 24 k-points, 4 steps): 21 s on 4 vCPUs (AMD EPYC).", "BLYP single point with band energies (20 atoms, 24 k-points, bands at 77 k-points): 8 s on 16 vCPUs (AMD EPYC).", "BLYP single point with band energies, 2 runs (20 atoms, 24 k-points): 8 s (bands at 10 k-points) and 12 s (bands at 25 k-points) on 4 vCPUs (AMD EPYC).", "Together these used 16 vCPU-minutes."]}}